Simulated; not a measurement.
{"formula": "Mg2ScNpN4", "space_group": "P2/m", "property": "effective masses", "method": {"name": "r²SCAN without spin–orbit coupling or phonons, as the bare bands' conductivity masses, averaged over each edge's carriers at 300 K", "program": "The DFT code and BoltzTraP2 26.3.1"}, "notes": ["A carrier's mass is the harmonic mean over directions.", "The distance to the next band is the least at one k-point, among the states within 0.1 eV of the edge.", "A density-of-states mass is that of one band with both spins which would hold as many carriers.", "The moments are held in their order, which a real crystal may have lost at 300 K. Another order, even of nearly the same energy, can halve or double a heavy mass.", "Values are capped at 50 mₑ. A heavier mass is only rough, and the interpolation's noise can make it far too light.", "In reality an actinide's 5f bands are much changed by spin–orbit coupling and by correlation, which are left out, so the figures for any edge that is made of them are only a rough guide.", "Coordinates of k are in the reciprocal axes of the conventional cell.", "The remaining notes are on the crystal's structure and ground state.", "A partly filled 5f shell has several states in r²SCAN, and a calculation can end in one that is up to 0.1 eV per atom above the lowest, with another gap and another ranking of the magnetic orders.", "The ground state's moments on neptunium are the spins alone, without the orbital moments that spin–orbit coupling brings. The real moments on neptunium, and their order, may be quite different, or they may vanish.", "r²SCAN puts the filled 5f levels of neptunium too high and the empty ones too low, so the real gap may be much wider than r²SCAN's.", "With spin–orbit coupling a gap in r²SCAN is usually too narrow, so it needn't be nearer the real one than the gap without.", "r²SCAN can choose the wrong magnetic order, or give one to a crystal that really has none."], "caution": "Some of these results are doubtful; see the notes after them.", "structure": {"cell": {"a": 5.418, "b": 3.311, "c": 5.583, "beta": 108.03}, "sites": [["Mg", "1a", 0, 0, 0], ["Mg", "1f", 0, 0.5, 0.5], ["Sc", "1e", 0.5, 0.5, 0], ["Np", "1g", 0.5, 0, 0.5], ["N", "2m", 0.2689, 0, 0.7455], ["N", "2n", 0.2527, 0.5, 0.2471]], "relaxed_in": "r²SCAN", "starting_structure": "a calculated one from the Alexandria database"}, "values": {"electron_mass_mₑ": 2.1, "electron_masses_by_direction_mₑ": {"at 7° from [10−1]": 1.1, "along b": 3.5, "at 5° from [101]": 3.7}, "electron_density_of_states_mass_mₑ": 1.9, "effective_density_of_conduction_states_at_300_K_per_cm3": 6.4e+19, "conduction_bottom_at": "zone-boundary point k = (0.5, 0.5, 0)", "distance_to_the_next_conduction_band_of_its_spin_eV": 0.13, "distance_to_the_conduction_bottom_of_the_other_spin_eV": 0.33, "hole_mass_mₑ": 6.1, "hole_masses_by_direction_mₑ": {"along b": 3.8, "at 2° from c": 4.8, "at 2° from the normal to the bc plane": "over 50"}, "hole_density_of_states_mass_mₑ": 5.6, "effective_density_of_valence_states_at_300_K_per_cm3": 3.3e+20, "valence_top_at": "zone-boundary point k = (0.5, 0, 0)", "distance_to_the_next_valence_band_of_its_spin_eV": 0.59, "distance_to_the_valence_top_of_the_other_spin_eV": 1.0}, "ground_state": {"method": "r²SCAN", "program": "dft", "energy_above_hull_meV_per_atom": 51, "magnetic_order": "ferromagnetic", "kind_of_order_is_decided_in_this_method": false}, "notes_on_the_results": {"notes": ["Spin–orbit coupling, which is left out, takes much of r²SCAN's gap, so the real masses may be far from these, and even several times lighter.", "Holes, whose edge lies at the zone-boundary point k = (0.5, 0, 0): 3.75 mₑ along b, 4.80 at 2° from c and 71 at 2° from the normal to the bc plane, with a harmonic mean of 6.13. Their density-of-states mass, that of one band with both spins which would hold as many carriers as all their valleys do, is 5.57 mₑ. At the edge's own wavevector, the next band of its spin lies 0.82 eV lower. Among the states within 0.1 eV of the edge, that vertical distance falls to about 0.59 eV. The other spin's edge lies about 1.00 eV lower.", "The gap of these bands, 0.54 eV, is well under HSE06's, 2.21, so their edges may be other states than the real ones, or have other shapes.", "The remaining notes are on the crystal's structure and ground state.", "The magnetic order is undecided, since the lowest states are too close to rank with confidence.", "The gap depends on the order: in r²SCAN and on the same k-points, another state, with opposed spins and no net moment, has a gap that is 0.11 eV wider."], "on_the_method": {"known_error": "We have no test on magnets or on bands as narrow as its holes', whose masses depend strongly on the functional, and whose real carriers often hop as small polarons."}}, "run_times": {"this_property": ["r²SCAN single point with band energies, 5 runs (8 atoms, 480 k-points, spin-polarised): from 40 s (bands at 160 k-points) to 60 s (bands at 320 k-points) on 16 vCPUs (Intel Xeon), summing to 4.1 min.", "BoltzTraP2, band interpolation and Boltzmann transport (8 atoms, 6 bands, 692 irreducible k-points): 15 s on 4 vCPUs (AMD EPYC).", "Together these used 66 vCPU-minutes."]}}